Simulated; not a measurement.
{"formula": "BiAs3S6", "space_group": "P2_1/m", "property": "infrared spectrum", "method": {"name": "r²SCAN+rVV10, from the harmonic vibrations at Γ and the Born charges, with the response to a field in r²SCAN", "program": "dft", "known_error": "In our tests of r²SCAN on 200 measured infrared and Raman lines of 41 crystals, half of the frequencies were within 1.6% and nine in ten within 7%, soft ones worst, but no intensity was compared with a measurement."}, "notes": ["By symmetry, the optical modes are 20Ag + 10Bg, seen in Raman spectra alone; and 9Au + 18Bu, seen in infrared spectra alone.", "Only a few kinds of bond are examined in naming a mode's motion, so it may also stretch others.", "The lines are at their harmonic, transverse frequencies, and a negative one is imaginary. Stability away from Γ wasn't calculated. Intensities are areas, averaged over directions and for a mole of the formula as it's written. A relative one has the largest as 100, and is null where symmetry forbids the line. Brackets give the direction of the field that is absorbed. Only the main shares of the kinetic energy are given.", "The values leave out spin–orbit coupling."], "caution": "Some of these results are doubtful; see the notes after them.", "structure": {"cell": {"a": 11.305, "b": 3.684, "c": 11.521, "beta": 108.84}, "sites": [["Bi", "2e", 0.1751, 0.25, 0.0098], ["As", "2e", 0.3634, 0.25, 0.4468], ["As", "2e", 0.6052, 0.25, 0.1347], ["As", "2e", 0.9177, 0.25, 0.6611], ["S", "2e", 0.1402, 0.25, 0.4805], ["S", "2e", 0.2471, 0.25, 0.8016], ["S", "2e", 0.5612, 0.25, 0.4012], ["S", "2e", 0.603, 0.25, 0.9392], ["S", "2e", 0.7458, 0.25, 0.7227], ["S", "2e", 0.9775, 0.25, 0.1246]], "relaxed_in": "r²SCAN+rVV10", "starting_structure": "a calculated one from the Alexandria database"}, "values": {"infrared_active_lines": 27, "strongest_line_cm-1": null, "as_calculated_for_the_unstable_structure": {"strongest_line_cm-1": 107, "its_intensity_km_per_mol": 2361, "total_intensity_km_per_mol": 8204, "highest_polar_longitudinal_frequency_cm-1": 378, "lines": [{"frequency_cm-1": -46, "symmetry": "Bg", "relative_intensity": null, "raman_active": true, "kinetic_energy": "As 62%, S 37%", "motion": "stretches As–S"}, {"frequency_cm-1": 26, "symmetry": "Bu (⊥ b)", "relative_intensity": 2, "raman_active": false, "kinetic_energy": "As 41%, S 31%, Bi 28%"}, {"frequency_cm-1": 29, "symmetry": "Au (∥ b)", "relative_intensity": 7, "raman_active": false, "kinetic_energy": "As 71%, S 17%"}, {"frequency_cm-1": 33, "symmetry": "Ag", "relative_intensity": null, "raman_active": true, "kinetic_energy": "S 42%, As 36%, Bi 22%"}, {"frequency_cm-1": 47, "symmetry": "Ag", "relative_intensity": null, "raman_active": true, "kinetic_energy": "Bi 62%, As 21%, S 17%"}, {"frequency_cm-1": 50, "symmetry": "Bg", "relative_intensity": null, "raman_active": true, "kinetic_energy": "Bi 67%, As 24%"}, {"frequency_cm-1": 51, "symmetry": "Au (∥ b)", "relative_intensity": 20, "raman_active": false, "kinetic_energy": "As 74%, S 23%", "motion": "stretches As–S"}, {"frequency_cm-1": 54, "symmetry": "Bu (⊥ b)", "relative_intensity": 9, "raman_active": false, "kinetic_energy": "As 38%, S 35%, Bi 26%"}, {"frequency_cm-1": 61, "symmetry": "Bg", "relative_intensity": null, "raman_active": true, "kinetic_energy": "As 74%"}, {"frequency_cm-1": 63, "symmetry": "Au (∥ b)", "relative_intensity": 0, "raman_active": false, "kinetic_energy": "As 51%, Bi 41%"}, {"frequency_cm-1": 65, "symmetry": "Bu (⊥ b)", "relative_intensity": 14, "raman_active": false, "kinetic_energy": "As 40%, Bi 30%, S 30%"}, {"frequency_cm-1": 68, "symmetry": "Bg", "relative_intensity": null, "raman_active": true, "kinetic_energy": "As 79%"}, {"frequency_cm-1": 71, "symmetry": "Bu (⊥ b)", "relative_intensity": 4, "raman_active": false, "kinetic_energy": "As 52%, S 35%"}, {"frequency_cm-1": 79, "symmetry": "Ag", "relative_intensity": null, "raman_active": true, "kinetic_energy": "As 39%, Bi 37%, S 25%"}, {"frequency_cm-1": 87, "symmetry": "Ag", "relative_intensity": null, "raman_active": true, "kinetic_energy": "S 67%, As 32%"}, {"frequency_cm-1": 92, "symmetry": "Bu (⊥ b)", "relative_intensity": 26, "raman_active": false, "kinetic_energy": "S 47%, As 40%"}, {"frequency_cm-1": 94, "symmetry": "Ag", "relative_intensity": null, "raman_active": true, "kinetic_energy": "As 90%", "motion": "stretches As–S"}, {"frequency_cm-1": 99, "symmetry": "Ag", "relative_intensity": null, "raman_active": true, "kinetic_energy": "As 45%, S 32%, Bi 24%"}, {"frequency_cm-1": 107, "symmetry": "Au (∥ b)", "relative_intensity": 100, "raman_active": false, "kinetic_energy": "S 64%, As 34%", "motion": "stretches As–S"}, {"frequency_cm-1": 108, "symmetry": "Ag", "relative_intensity": null, "raman_active": true, "kinetic_energy": "As 59%, S 34%"}, {"frequency_cm-1": 118, "symmetry": "Au (∥ b)", "relative_intensity": 26, "raman_active": false, "kinetic_energy": "S 75%, As 21%", "motion": "stretches As–S"}, {"frequency_cm-1": 120, "symmetry": "Ag", "relative_intensity": null, "raman_active": true, "kinetic_energy": "As 51%, Bi 33%, S 16%"}, {"frequency_cm-1": 126, "symmetry": "Bg", "relative_intensity": null, "raman_active": true, "kinetic_energy": "S 58%, As 42%"}, {"frequency_cm-1": 128, "symmetry": "Bu (⊥ b)", "relative_intensity": 10, "raman_active": false, "kinetic_energy": "As 65%, S 35%", "motion": "stretches As–S"}, {"frequency_cm-1": 150, "symmetry": "Au (∥ b)", "relative_intensity": 25, "raman_active": false, "kinetic_energy": "S 89%", "motion": "stretches As–S"}, {"frequency_cm-1": 161, "symmetry": "Bg", "relative_intensity": null, "raman_active": true, "kinetic_energy": "S 89%", "motion": "stretches As–S"}, {"frequency_cm-1": 162, "symmetry": "Bu (⊥ b)", "relative_intensity": 34, "raman_active": false, "kinetic_energy": "S 62%, As 37%"}, {"frequency_cm-1": 163, "symmetry": "Ag", "relative_intensity": null, "raman_active": true, "kinetic_energy": "S 90%"}, {"frequency_cm-1": 169, "symmetry": "Bu (⊥ b)", "relative_intensity": 34, "raman_active": false, "kinetic_energy": "S 75%, As 22%"}, {"frequency_cm-1": 184, "symmetry": "Bg", "relative_intensity": null, "raman_active": true, "kinetic_energy": "S 100%"}, {"frequency_cm-1": 190, "symmetry": "Ag", "relative_intensity": null, "raman_active": true, "kinetic_energy": "As 54%, S 46%"}, {"frequency_cm-1": 200, "symmetry": "Au (∥ b)", "relative_intensity": 0, "raman_active": false, "kinetic_energy": "S 100%"}, {"frequency_cm-1": 200, "symmetry": "Bu (⊥ b)", "relative_intensity": 5, "raman_active": false, "kinetic_energy": "S 84%", "motion": "stretches As–S"}, {"frequency_cm-1": 203, "symmetry": "Bg", "relative_intensity": null, "raman_active": true, "kinetic_energy": "S 91%", "motion": "stretches As–S"}, {"frequency_cm-1": 204, "symmetry": "Ag", "relative_intensity": null, "raman_active": true, "kinetic_energy": "S 93%"}, {"frequency_cm-1": 209, "symmetry": "Bu (⊥ b)", "relative_intensity": 2, "raman_active": false, "kinetic_energy": "S 85%"}, {"frequency_cm-1": 223, "symmetry": "Au (∥ b)", "relative_intensity": 0, "raman_active": false, "kinetic_energy": "S 97%", "motion": "stretches As–S"}, {"frequency_cm-1": 229, "symmetry": "Bu (⊥ b)", "relative_intensity": 5, "raman_active": false, "kinetic_energy": "S 92%"}, {"frequency_cm-1": 233, "symmetry": "Au (∥ b)", "relative_intensity": 2, "raman_active": false, "kinetic_energy": "S 95%"}, {"frequency_cm-1": 236, "symmetry": "Bg", "relative_intensity": null, "raman_active": true, "kinetic_energy": "S 99%", "motion": "stretches As–S"}, {"frequency_cm-1": 241, "symmetry": "Ag", "relative_intensity": null, "raman_active": true, "kinetic_energy": "S 83%, As 17%", "motion": "stretches As–S"}, {"frequency_cm-1": 241, "symmetry": "Bg", "relative_intensity": null, "raman_active": true, "kinetic_energy": "S 97%"}, {"frequency_cm-1": 251, "symmetry": "Ag", "relative_intensity": null, "raman_active": true, "kinetic_energy": "S 92%"}, {"frequency_cm-1": 261, "symmetry": "Ag", "relative_intensity": null, "raman_active": true, "kinetic_energy": "S 91%"}, {"frequency_cm-1": 269, "symmetry": "Ag", "relative_intensity": null, "raman_active": true, "kinetic_energy": "S 86%"}, {"frequency_cm-1": 270, "symmetry": "Bu (⊥ b)", "relative_intensity": 2, "raman_active": false, "kinetic_energy": "S 83%, As 16%", "motion": "stretches As–S"}, {"frequency_cm-1": 284, "symmetry": "Bu (⊥ b)", "relative_intensity": 3, "raman_active": false, "kinetic_energy": "S 77%, As 23%", "motion": "stretches As–S"}, {"frequency_cm-1": 286, "symmetry": "Bu (⊥ b)", "relative_intensity": 3, "raman_active": false, "kinetic_energy": "S 82%"}, {"frequency_cm-1": 292, "symmetry": "Ag", "relative_intensity": null, "raman_active": true, "kinetic_energy": "S 89%", "motion": "stretches As–S"}, {"frequency_cm-1": 302, "symmetry": "Bu (⊥ b)", "relative_intensity": 1, "raman_active": false, "kinetic_energy": "S 76%, As 22%", "motion": "stretches As–S"}, {"frequency_cm-1": 313, "symmetry": "Ag", "relative_intensity": null, "raman_active": true, "kinetic_energy": "S 72%, As 27%", "motion": "stretches As–S"}, {"frequency_cm-1": 316, "symmetry": "Ag", "relative_intensity": null, "raman_active": true, "kinetic_energy": "S 69%, As 31%", "motion": "stretches As–S"}, {"frequency_cm-1": 317, "symmetry": "Bu (⊥ b)", "relative_intensity": 4, "raman_active": false, "kinetic_energy": "S 67%, As 33%", "motion": "stretches As–S"}, {"frequency_cm-1": 336, "symmetry": "Bu (⊥ b)", "relative_intensity": 5, "raman_active": false, "kinetic_energy": "S 73%, As 27%", "motion": "stretches As–S"}, {"frequency_cm-1": 343, "symmetry": "Ag", "relative_intensity": null, "raman_active": true, "kinetic_energy": "S 74%, As 26%", "motion": "stretches As–S"}, {"frequency_cm-1": 355, "symmetry": "Ag", "relative_intensity": null, "raman_active": true, "kinetic_energy": "S 75%, As 24%", "motion": "stretches As–S"}, {"frequency_cm-1": 374, "symmetry": "Bu (⊥ b)", "relative_intensity": 4, "raman_active": false, "kinetic_energy": "S 72%, As 28%", "motion": "stretches As–S"}]}}, "ground_state": {"method": "r²SCAN+rVV10", "program": "dft", "energy_above_hull_meV_per_atom": 59, "magnetic_order": "none"}, "notes_on_the_results": {"notes": ["No line or strength counts as a value, since the structure is unstable.", "The Born charges, as means over directions and each element's atoms, are 5.57 for Bi, 3.89 for As and −2.87 for S. A line's dipole needn't follow from the mean Born charges, since their principal values run from 3.40 to 7.74 for Bi, from 1.25 to 6.85 for As and from −4.69 to −0.70 for S.", "An imaginary frequency means that in r²SCAN+rVV10 the crystal would distort along that vibration. Moving the atoms along the vibration at 46i cm⁻¹ would lower the space group to P-1.", "The remaining notes are on the crystal's structure and ground state.", "Spin–orbit coupling narrows the gap in r²SCAN+rVV10 little, if at all. In our tests on such compounds of Pb, Bi or Po, that gap was typically 20 to 30% narrower than HSE06's, which may itself be too wide."]}, "run_times": {"this_property": ["r²SCAN+rVV10 finite-difference Γ-point phonons with their ground state (20 atoms, 56 k-points): 5.8 min on 16 vCPUs (AMD EPYC).", "r²SCAN DFPT permittivity and Born charges with their ground state (20 atoms, 56 k-points, further k-points of its own for the field's response): 1.9 min on 16 vCPUs (AMD EPYC).", "Together these used 2.0 vCPU-hours."]}}